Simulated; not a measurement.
{"series": "XPS lines: A vacancy of O, in a stack of amorphous HfO₂ between TiN(001) electrodes with 5.2 more O per nm², by its depth", "what_changes": "its depth. The atom with the hole differs too, as each member says", "about": "These values are gathered from the members' own records, and the series may have further members that aren't given here. A pair of members is compared in the methods that have both. The methods disagree on it if two put it in opposite orders, each by more than any stated margin, and it's otherwise too close to tell if one is within that margin. Signs are counted likewise. A percentage is null where the mean size is within the margin. Agreement between methods doesn't show that they're right.", "quantities": [{"quantity": "the change that the defect makes in an atom's Hf 4f binding energy, in eV", "methods_and_checks": ["XPS binding energies by ΔSCF in VASP 6.6.1, with plane waves to 420 eV and PAW potentials, in the meta-GGA r²SCAN, the meta-GGA LAK and the GGA PBEsol, each self-consistent. A binding energy is the total energy with one core electron taken from one atom, less the ground state's, with the atoms held. The valence electrons relax about the hole. The hole is spherical and has no spin, and the other core electrons are frozen, so there are no multiplets, spin–orbit splittings, satellites or widths. The structures were relaxed beforehand in our DFT code's r²SCAN. The runs have the one k-point (¼, ¼, 0), 0.2 eV of Gaussian smearing and no spin. The electron goes to the Fermi level, so the cell stays neutral. The hole's periodic images are removed by this study's own model of a Gaussian charge between grounded plates, with the oxide's calculated optical permittivity. The metal's electrons screen the hole, partly on its own atom, whose gain is counted in the bands within about 1 eV of the Fermi level. Holes are made only in the metal and within about 5.5 Å of it, since in so small a cell a further one and its images can pull the oxide's conduction band down to the Fermi level. The defect has the lowest form that a search found near its site, from starts that were built by rule or proposed by learned potentials. It's named as it was built, and its bonds show what it became. Only a few of the added and near atoms have a hole. Most near ones were picked for a bond to an added atom or for the largest change of their potential in our DFT code, so they aren't typical. The Fermi level sets its charge. Its own images are removed by that model too, with the static permittivity and a charge that is fitted to the far atoms' levels. Each binding energy is calculated as a difference from the same line in a gas. A shift uses no measured value. Against measurements, this study's HSE06 values (r²SCAN's at metals) were off on average by 0.32 eV (28.4%) in 55 shifts of atoms at interfaces or defects (with the right sign in 50 of the 51 of 0.3 eV or more), 0.33 eV (12.1%) in 16 shifts between layers (with the right sign in 16 of the 16 of 0.3 eV or more) and 0.42 eV (42% of a typical shift of 1 eV) in 38 lines counted from another element's or from a metal's Fermi level. Our marks are 25% with nine right signs in ten for each of the first two groups, and 0.5 eV for the third. By those, the first misses. Without GeO₂'s values, whose miss led us to change Ge's PAW file, the first group was 0.29 eV (26.6%) off, and the first misses. 49 more measured values have no calculated one. A measured peak's assignment to a bonding is itself often inferred, and some were measured on another shell, as Ga's and Ge's 3d. As a test of the frozen core, HSE06's shifts between gas molecules were set against all-electron ΔSCF in PySCF: Hf 4f was, on average over 3 shifts, 0.29 eV (21%) too large. Each value is one atom's, in one small model, and atoms of one bonding differ by a few tenths of an eV in a glass. The core is frozen but for the hole."], "members": [{"member": "a vacancy of O (built at O287), 2.1 Å into the amorphous HfO₂ from the electrode's outer plane at interface 1: Hf199, 2.5 Å from the defect's centre, with bonds to seven O", "note": "In r²SCAN and LAK the hole on Hf199 with the defect takes much of an electron from the metal, so its line is a well-screened state's, up to about 1 eV under the poorly screened one.", "r²SCAN": -0.1, "LAK": -0.11, "PBEsol": -0.09}, {"member": "a vacancy of O (built at O135), 4.2 Å into the amorphous HfO₂ from the electrode's outer plane at interface 1: Hf280, 2.1 Å from the defect's centre, with bonds to six O", "note": "With the defect, 9 bonds beyond the defect's own atoms have formed or broken, so the changes include a rearrangement of the stack.", "r²SCAN": 0.32, "LAK": 0.29, "PBEsol": 0.32}, {"member": "a vacancy of O (built at O274), 4.2 Å into the amorphous HfO₂ from the electrode's outer plane at interface 2: Hf269, 2.6 Å from the defect's centre, with bonds to six O", "note": "With the defect, the defect has rebonded, and left the site at which it was built; O217 lies 2.7 Å from its own site in the clean stack; O260 lies 2.6 Å from its own site in the clean stack; O260 has moved onto the site of O274; 11 bonds beyond the defect's own atoms have formed or broken, so the changes include a rearrangement of the stack.", "r²SCAN": 0.31, "PBEsol": 0.29}, {"member": "a vacancy of O (built at O248), 2.1 Å into the amorphous HfO₂ from the electrode's outer plane at interface 2: Hf146, 2.1 Å from the defect's centre, with bonds to six O and one N", "note": "With the defect, O271 lies 1.9 Å from its own site in the clean stack; O271 has moved onto the site of O248; 5 bonds beyond the defect's own atoms have formed or broken, so the changes include a rearrangement of the stack.", "r²SCAN": -0.23, "LAK": -0.24, "PBEsol": -0.23}], "agreement": {"margin": 0.1, "all methods": {"on_each_member's_sign": {"agree": 3, "disagree": 0, "too_close_to_tell": 1}, "on_each_pair's_order": {"agree": 5, "disagree": 0, "too_close_to_tell": 1}}, "PBEsol against r²SCAN": {"on_each_member's_sign": {"agree": 3, "disagree": 0, "too_close_to_tell": 1}, "on_each_pair's_order": {"agree": 5, "disagree": 0, "too_close_to_tell": 1}, "mean_difference": -0.0025, "mean_absolute_difference_as_percent_of_the_mean_size": 3.1, "mean_absolute_difference_in_changes_between_members_as_percent_of_their_mean_size": 4.4}, "LAK against r²SCAN": {"on_each_member's_sign": {"agree": 2, "disagree": 0, "too_close_to_tell": 1}, "on_each_pair's_order": {"agree": 3, "disagree": 0}, "mean_difference": -0.0167, "mean_absolute_difference_as_percent_of_the_mean_size": 7.7, "mean_absolute_difference_in_changes_between_members_as_percent_of_their_mean_size": 3.6}}}, {"quantity": "the change that the defect makes in an atom's O 1s binding energy, in eV", "methods_and_checks": ["XPS binding energies by ΔSCF in VASP 6.6.1, with plane waves to 420 eV and PAW potentials, in the meta-GGA r²SCAN, the meta-GGA LAK and the GGA PBEsol, each self-consistent. A binding energy is the total energy with one core electron taken from one atom, less the ground state's, with the atoms held. The valence electrons relax about the hole. The hole is spherical and has no spin, and the other core electrons are frozen, so there are no multiplets, spin–orbit splittings, satellites or widths. The structures were relaxed beforehand in our DFT code's r²SCAN. The runs have the one k-point (¼, ¼, 0), 0.2 eV of Gaussian smearing and no spin. The electron goes to the Fermi level, so the cell stays neutral. The hole's periodic images are removed by this study's own model of a Gaussian charge between grounded plates, with the oxide's calculated optical permittivity. The metal's electrons screen the hole, partly on its own atom, whose gain is counted in the bands within about 1 eV of the Fermi level. Holes are made only in the metal and within about 5.5 Å of it, since in so small a cell a further one and its images can pull the oxide's conduction band down to the Fermi level. The defect has the lowest form that a search found near its site, from starts that were built by rule or proposed by learned potentials. It's named as it was built, and its bonds show what it became. Only a few of the added and near atoms have a hole. Most near ones were picked for a bond to an added atom or for the largest change of their potential in our DFT code, so they aren't typical. The Fermi level sets its charge. Its own images are removed by that model too, with the static permittivity and a charge that is fitted to the far atoms' levels. Each binding energy is calculated as a difference from the same line in a gas, and put on an absolute scale by the measured O 1s at 539.9 eV in H₂O (as given in Huang, J. Chem. Theory Comput., 20, 7990, 2024). A shift uses no measured value. Against measurements, this study's HSE06 values (r²SCAN's at metals) were off on average by 0.32 eV (28.4%) in 55 shifts of atoms at interfaces or defects (with the right sign in 50 of the 51 of 0.3 eV or more), 0.33 eV (12.1%) in 16 shifts between layers (with the right sign in 16 of the 16 of 0.3 eV or more) and 0.42 eV (42% of a typical shift of 1 eV) in 38 lines counted from another element's or from a metal's Fermi level. Our marks are 25% with nine right signs in ten for each of the first two groups, and 0.5 eV for the third. By those, the first misses. Without GeO₂'s values, whose miss led us to change Ge's PAW file, the first group was 0.29 eV (26.6%) off, and the first misses. 49 more measured values have no calculated one. A measured peak's assignment to a bonding is itself often inferred, and some were measured on another shell, as Ga's and Ge's 3d. Of the shifts in the first two groups, O's 12 were 0.50 eV (32.1%) off. As a test of the frozen core, HSE06's shifts between gas molecules were set against all-electron ΔSCF in PySCF: O 1s was, on average over 15 shifts, 0.02 eV (1%) off. Each value is one atom's, in one small model, and atoms of one bonding differ by a few tenths of an eV in a glass. The core is frozen but for the hole."], "members": [{"member": "a vacancy of O (built at O287), 2.1 Å into the amorphous HfO₂ from the electrode's outer plane at interface 1: O294, 2.3 Å from the defect's centre, with bonds to two Hf and one Ti", "r²SCAN": 0.39, "LAK": 0.43, "PBEsol": 0.34}, {"member": "a vacancy of O (built at O135), 4.2 Å into the amorphous HfO₂ from the electrode's outer plane at interface 1: O142, 2.0 Å from the defect's centre, with bonds to three Hf", "note": "With the defect, 9 bonds beyond the defect's own atoms have formed or broken, so the changes include a rearrangement of the stack.", "r²SCAN": -0.11, "LAK": -0.09, "PBEsol": -0.15}, {"member": "a vacancy of O (built at O135), 4.2 Å into the amorphous HfO₂ from the electrode's outer plane at interface 1: O236, 4.9 Å from the defect's centre, with bonds to three Hf", "note": "With the defect, 9 bonds beyond the defect's own atoms have formed or broken, so the changes include a rearrangement of the stack.", "r²SCAN": 0.72, "LAK": 0.76, "PBEsol": 0.66}, {"member": "a vacancy of O (built at O135), 4.2 Å into the amorphous HfO₂ from the electrode's outer plane at interface 1: O286, 2.2 Å from the defect's centre, with bonds to three Hf", "note": "With the defect, 9 bonds beyond the defect's own atoms have formed or broken, so the changes include a rearrangement of the stack.", "r²SCAN": 0.95, "LAK": 1.01, "PBEsol": 0.86}, {"member": "a vacancy of O (built at O274), 4.2 Å into the amorphous HfO₂ from the electrode's outer plane at interface 2: O217, 2.6 Å from the defect's centre, with bonds to three Hf", "note": "With the defect, the defect has rebonded, and left the site at which it was built; O217 lies 2.7 Å from its own site in the clean stack; O260 lies 2.6 Å from its own site in the clean stack; O260 has moved onto the site of O274; 11 bonds beyond the defect's own atoms have formed or broken, so the changes include a rearrangement of the stack.", "r²SCAN": 1.0, "LAK": 1.07, "PBEsol": 0.89}, {"member": "a vacancy of O (built at O274), 4.2 Å into the amorphous HfO₂ from the electrode's outer plane at interface 2: O260, 0.2 Å from the defect's centre, with bonds to four Hf", "note": "With the defect, the defect has rebonded, and left the site at which it was built; O217 lies 2.7 Å from its own site in the clean stack; O260 lies 2.6 Å from its own site in the clean stack; O260 has moved onto the site of O274; 11 bonds beyond the defect's own atoms have formed or broken, so the changes include a rearrangement of the stack.", "r²SCAN": 0.31, "LAK": 0.25, "PBEsol": 0.3}, {"member": "a vacancy of O (built at O248), 2.1 Å into the amorphous HfO₂ from the electrode's outer plane at interface 2: O271, 0.8 Å from the defect's centre, with bonds to two Hf", "note": "With the defect, O271 lies 1.9 Å from its own site in the clean stack; O271 has moved onto the site of O248; 5 bonds beyond the defect's own atoms have formed or broken, so the changes include a rearrangement of the stack.", "r²SCAN": -0.69, "LAK": -0.62, "PBEsol": -0.76}], "agreement": {"margin": 0.1, "all methods": {"on_each_member's_sign": {"agree": 6, "disagree": 0, "too_close_to_tell": 1}, "on_each_pair's_order": {"agree": 19, "disagree": 0, "too_close_to_tell": 2}}, "LAK against r²SCAN": {"on_each_member's_sign": {"agree": 6, "disagree": 0, "too_close_to_tell": 1}, "on_each_pair's_order": {"agree": 19, "disagree": 0, "too_close_to_tell": 2}, "mean_difference": 0.0343, "mean_absolute_difference_as_percent_of_the_mean_size": 8.6, "mean_absolute_difference_in_changes_between_members_as_percent_of_their_mean_size": 6.7}, "PBEsol against r²SCAN": {"on_each_member's_sign": {"agree": 7, "disagree": 0}, "on_each_pair's_order": {"agree": 19, "disagree": 0, "too_close_to_tell": 2}, "mean_difference": -0.0614, "mean_absolute_difference_as_percent_of_the_mean_size": 10.3, "mean_absolute_difference_in_changes_between_members_as_percent_of_their_mean_size": 5.5}}}, {"quantity": "the change that the defect makes in an atom's Ti 2p binding energy, in eV", "methods_and_checks": ["XPS binding energies by ΔSCF in VASP 6.6.1, with plane waves to 420 eV and PAW potentials, in the meta-GGA r²SCAN, the meta-GGA LAK and the GGA PBEsol, each self-consistent. A binding energy is the total energy with one core electron taken from one atom, less the ground state's, with the atoms held. The valence electrons relax about the hole. The hole is spherical and has no spin, and the other core electrons are frozen, so there are no multiplets, spin–orbit splittings, satellites or widths. The structures were relaxed beforehand in our DFT code's r²SCAN. The runs have the one k-point (¼, ¼, 0), 0.2 eV of Gaussian smearing and no spin. The electron goes to the Fermi level, so the cell stays neutral. The hole's periodic images are removed by this study's own model of a Gaussian charge between grounded plates, with the oxide's calculated optical permittivity. The metal's electrons screen the hole, partly on its own atom, whose gain is counted in the bands within about 1 eV of the Fermi level. Holes are made only in the metal and within about 5.5 Å of it, since in so small a cell a further one and its images can pull the oxide's conduction band down to the Fermi level. The defect has the lowest form that a search found near its site, from starts that were built by rule or proposed by learned potentials. It's named as it was built, and its bonds show what it became. Only a few of the added and near atoms have a hole. Most near ones were picked for a bond to an added atom or for the largest change of their potential in our DFT code, so they aren't typical. The Fermi level sets its charge. Its own images are removed by that model too, with the static permittivity and a charge that is fitted to the far atoms' levels. Each binding energy is calculated as a difference from the same line in a gas, and put on an absolute scale by the measured Ti 2p₃/₂ at 465.4 eV in TiCl₄ (as given in Kahk, Faraday Discuss., 236, 364, 2022). A shift uses no measured value. Against measurements, this study's HSE06 values (r²SCAN's at metals) were off on average by 0.32 eV (28.4%) in 55 shifts of atoms at interfaces or defects (with the right sign in 50 of the 51 of 0.3 eV or more), 0.33 eV (12.1%) in 16 shifts between layers (with the right sign in 16 of the 16 of 0.3 eV or more) and 0.42 eV (42% of a typical shift of 1 eV) in 38 lines counted from another element's or from a metal's Fermi level. Our marks are 25% with nine right signs in ten for each of the first two groups, and 0.5 eV for the third. By those, the first misses. Without GeO₂'s values, whose miss led us to change Ge's PAW file, the first group was 0.29 eV (26.6%) off, and the first misses. 49 more measured values have no calculated one. A measured peak's assignment to a bonding is itself often inferred, and some were measured on another shell, as Ga's and Ge's 3d. As a test of the frozen core, HSE06's shifts between gas molecules were set against all-electron ΔSCF in PySCF: Ti 2p was, in one shift, 0.29 eV (7%) too large. Each value is one atom's, in one small model, and atoms of one bonding differ by a few tenths of an eV in a glass. The core is frozen but for the hole."], "members": [{"member": "a vacancy of O (built at O287), 2.1 Å into the amorphous HfO₂ from the electrode's outer plane at interface 1: Ti129, 2.4 Å from the defect's centre, with bonds to five N", "r²SCAN": -0.56, "LAK": -0.57, "PBEsol": -0.51}, {"member": "a vacancy of O (built at O248), 2.1 Å into the amorphous HfO₂ from the electrode's outer plane at interface 2: Ti6, 2.3 Å from the defect's centre, with bonds to five N", "note": "With the defect, O271 lies 1.9 Å from its own site in the clean stack; O271 has moved onto the site of O248; 5 bonds beyond the defect's own atoms have formed or broken, so the changes include a rearrangement of the stack.", "r²SCAN": -0.67, "LAK": -0.69, "PBEsol": -0.61}], "agreement": {"margin": 0.1, "all methods": {"on_each_member's_sign": {"agree": 2, "disagree": 0}, "on_each_pair's_order": {"agree": 0, "disagree": 0, "too_close_to_tell": 1}}, "LAK against r²SCAN": {"on_each_member's_sign": {"agree": 2, "disagree": 0}, "on_each_pair's_order": {"agree": 1, "disagree": 0}, "mean_difference": -0.015, "mean_absolute_difference_as_percent_of_the_mean_size": 2.4, "mean_absolute_difference_in_changes_between_members_as_percent_of_their_mean_size": 9.1}, "PBEsol against r²SCAN": {"on_each_member's_sign": {"agree": 2, "disagree": 0}, "on_each_pair's_order": {"agree": 0, "disagree": 0, "too_close_to_tell": 1}, "mean_difference": 0.055, "mean_absolute_difference_as_percent_of_the_mean_size": 8.9, "mean_absolute_difference_in_changes_between_members_as_percent_of_their_mean_size": 9.1}}}]}